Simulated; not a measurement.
{"material": "perovskite SrTiO₃ with 1 La for Sr and 1 Al for Ti in 4 formula units, in the lowest arrangement found, as a (001) film at +3% biaxial strain", "wanted": "its permittivity, soft modes and gap, as a capacitor's dielectric", "series": ["perovskite SrTiO₃ with 1 La for Sr and 1 Al for Ti in 4 formula units, in the lowest arrangement found, as a (001) film under biaxial strain: the strain changes"], "method": "Plane-wave PAW DFT in VASP 6.6.1 (a patched build, r10), at 0 K and without spin, in a neutral periodic cell, Sr₃LaTi₃AlO₁₂. It has a cutoff of 600 eV, mostly the GW potentials, a correction for Pulay stress, and 16 k-points, moved a quarter of a step off Γ. The learned potential PET-MAD searched for distortions from 33 shaken starts, and PBEsol relaxed its lowest 3 minima and went on from the lowest. As the cell repeats, its added La and Al atoms form endless rows of sites under 4 Å apart. Each functional relaxed the atoms and the lattice itself, and went on downhill wherever a vibration at Γ was unstable, alone or with a strain, whose stiffness was taken from the learned potential. So only distortions with this cell's period were tried. The film is a bulk cell with no surfaces, which can stretch and shear out of its plane. Its strain is counted from the stress-free cell's lattice in the same functional, made cubic at its own volume, and is positive in tension. Force constants are by central differences: along all 57 directions in PBEsol, and along the soft and polar ones (13 in r²SCAN+rVV10 and 13 in the LDA) in the others, with PBEsol's between the rest. Optical permittivities and Born charges are by perturbation theory, which VASP doesn't have for meta-GGAs. So each permittivity that is labelled r²SCAN+rVV10 has that functional's structure and forces, but PBEsol's optical part and Born charges on that structure. For fields of 1 MV/cm, the atoms are relaxed at fixed strain under the field's forces on their zero-field Born charges, with the symmetry that the field leaves. Gaps are on a finer mesh through Γ. A hybrid's is for the r²SCAN+rVV10 structure, as PBEsol's gap there plus the hybrid's change from it on a coarse mesh. The dielectric-dependent hybrid is PBE0 with its share of exact exchange set to 1 over PBEsol's mean optical permittivity there.", "definitions": "Permittivities are relative and at fixed strain, for one domain with classical ions at 0 K, and have no part from moving walls, hopping defects or carriers. a, b and c are the conventional axes of the ideal perovskite structure, as this cell deforms them. Where it shears them, values along a, b and c are along the three perpendicular directions that lie nearest to them. A mean is a third of the trace. A numerical range is for every force constant being 0.1 eV/Å² stiffer or softer, and a permittivity is given as over a value where a direction that carries a dipole is too flat to resolve. The permittivity between two fields is the change in electric displacement over the change in field, each applied to the relaxed cell. An axis's soft mode is the lowest transverse vibration that gives at least a tenth of the ions' permittivity along it, or else the one that gives most. Where several give about a tenth, a slight change in the forces can change which that is. Even with no strain, a film's plane can split equal vibrations, and so their share. A negative frequency is an imaginary one. A polar distortion is one that allows a polarisation which the ions on their ideal sites wouldn't, and may be only a dopant's off-centring. Shifts are from the nearest ideal sites, less the anions' mean shift. Their polarisation has no part from the electrons, and includes that of the atoms that move around a dopant or vacancy, which isn't ferroelectricity. Space groups hold within 0.012 Å, and coordinations are Hoppe's effective ones. A cell's framework is the bonds of the cations on Ti's sites, up to 1.3 times each one's mean length. The cell counts as its phase while it keeps most of the ideal framework's bonds, gains few others, and keeps roughly its shape, so it may be tilted, distorted, or rebuilt around a dopant.", "known_errors": ["Against measurements, where the first method is judged by marks that were set beforehand. In these checks alone, a cell with any polar distortion counts as having a 1/ε of 0, since none of the measured crystals is ferroelectric.", "1/ε of titanates and KTaO₃ at room temperature, in r²SCAN+rVV10, PBEsol and the LDA: 5 values are off by a mean 46%, 61% and 32%, or with signs −43%, −61% and −12% (mark 20%). That misses. Scored again afterwards, with each polar cell's own permittivity: 5 values are off by a mean 36%, 42% and 32%, or with signs −33%, −41% and −12%.", "1/ε of rutile, titanates and BaZrO₃ under 50 K, in r²SCAN+rVV10, PBEsol and the LDA: 6 values are off by a mean 32%, 49% and 31%, or with signs −27%, −49% and −2.7% (mark 20%). That misses.", "1/ε between undoped oxides or their axes, in r²SCAN+rVV10, PBEsol and the LDA: 20 changes are off by 23%, 24% and 26% of their mean size (mark 50%); the sign is right in 20, 20 and 20 of 20 (mark 80%). That passes. Scored again afterwards, with each polar cell's own permittivity: 20 changes are off by 24%, 26% and 26% of their mean size; the sign is right in 20, 19 and 20 of 20.", "1/ε with doping or alloying, in rutile, perovskites and MgO, where Al in rutile has only a sign, in r²SCAN+rVV10, PBEsol and the LDA: 7 changes are off by 132%, 122% and 136% of their mean size (mark 50%); the sign is right in 8, 5 and 7 of 10 (mark 80%). That misses. Scored again afterwards, with each polar cell's own permittivity: 7 changes are off by 62%, 72% and 63% of their mean size; the sign is right in 8, 6 and 7 of 10.", "Whether a crystal, alloy or strained film is ferroelectric when cold, in r²SCAN+rVV10, PBEsol and the LDA: it's right in 17, 15 and 17 of 19 (mark 80%). That passes.", "Anatase's soft mode under strain, with no measurement on strained rutile, in r²SCAN+rVV10, PBEsol and the LDA: 3 changes are off by 113%, 121% and 62% of their mean size (mark 50%); the sign is right in 3, 3 and 3 of 3 (mark 100%). That misses.", "SrTiO₃'s permittivity between ±1 MV/cm at room temperature, from a fit that is probably extrapolated, and which of two directions in rutile a field lowers more, in r²SCAN+rVV10, PBEsol and the LDA: 1 value is off by 39%, 54% and 17%, or with signs 39%, 54% and 17% (mark 30%); the sign is right in 1, 1 and 1 of 1 (mark 100%). That misses.", "Undoped oxides' soft modes at room temperature, in r²SCAN+rVV10, PBEsol and the LDA: 11 values are off by a mean 17%, 27% and 15%, or with signs −14%, −27% and −9% (mark 15%). That misses.", "Lattice constants from rutile to RuO₂, IrO₂ and SnO₂, in r²SCAN+rVV10, PBEsol and the LDA: 6 changes are off by 10%, 17% and 16% of their mean size (mark 20%); the sign is right in 6, 6 and 6 of 6 (mark 100%). That passes.", "Undoped oxides' lattice constants at room temperature, in r²SCAN+rVV10, PBEsol and the LDA: 12 values are off by a mean 0.2%, 0.3% and 1.2%, or with signs −0.2%, −0.3% and −1.2% (mark 0.5%). That passes.", "Undoped oxides' optical permittivity, which for the first method is PBEsol's on its structure, in r²SCAN+rVV10, PBEsol and the LDA: 7 values are off by a mean 15%, 16% and 15%, or with signs 15%, 16% and 15% (mark 10%). That misses.", "Undoped oxides' gaps, mostly optical ones, in HSE06, the dielectric-dependent hybrid, r²SCAN+rVV10, PBEsol and the LDA: 18 values are off by a mean 8%, 6%, 29%, 42% and 40%, or with signs −2.6%, 3.0%, −29%, −42% and −40% (mark 10%); 11 changes are off by 38%, 20%, 38%, 48% and 43% of their mean size (mark 50%); the sign is right in 10, 11, 10, 9 and 10 of 11 (mark 80%). That passes.", "Undoped SrTiO₃ is slightly ferroelectric here in r²SCAN+rVV10 and PBEsol, but not in the LDA, so a change that undoes this can raise its permittivity. The real crystal isn't polar even when cold, because of its ions' quantum motion, which is left out here.", "A ferroelectric cell's permittivity is that of one frozen domain. So a dopant or strain that makes it more polar can lower it here, and yet raise it at room temperature, by bringing the Curie point nearer. No such permittivity has a check against measurements.", "A finer k-mesh moved a soft mode's force constant by up to 0.1 eV/Å² in rutile, anatase and SrTiO₃, which is about 3% of a permittivity of 100, and 30% of one of 1,000. Equivalent axes can differ by as much. Four cases were repeated whole on finer meshes, which moved their gaps by under 1%.", "In the first 63 repeats in Quantum ESPRESSO, with other potentials, PBEsol's 1/ε differed by a median 3%. Soft crystals differed more: KTaO₃'s permittivity was about 330 here and 2,500 there, and BaO's 109 and 75.", "A doped cell is one arrangement, and not an average over them. So the arrangement, and the cell's shape, can decide the sign of a change, and of a trend with the share.", "The learned potential slightly favours polar forms. Of the first 135 cells that were searched again from another seed, two ended lower, by 1 and 4 meV per formula unit. "], "doubts": ["Some of these results are doubtful; see the notes after them."], "static_permittivity_normal_to_the_film": {"r²SCAN+rVV10": 44.4, "PBEsol": 48.3, "LDA": 43.6}, "static_permittivity_along_a_b_c": {"r²SCAN+rVV10": [85.9, 87.2, 44.4], "PBEsol": [73.3, 87.2, 48.3], "LDA": [90.1, 115, 43.6]}, "mean_static_permittivity": {"r²SCAN+rVV10": 72.5, "PBEsol": 69.6, "LDA": 83.0}, "principal_static_permittivities": {"r²SCAN+rVV10": [43.5, 84.7, 89.4], "PBEsol": [45.7, 73.5, 89.5], "LDA": [42.6, 86.5, 120]}, "optical_permittivity_along_a_b_c": {"PBEsol on the r²SCAN+rVV10 structure": [5.49, 5.47, 5.66], "PBEsol": [5.44, 5.43, 5.61], "LDA": [5.52, 5.56, 5.67]}, "normal to the film": {"static_permittivity's_numerical_range": {"r²SCAN+rVV10": [43.1, 47.4], "PBEsol": [46.1, 57.0], "LDA": [42.2, 47.9]}, "permittivity_between_fields_of_±1_MV_per_cm": {"r²SCAN+rVV10": 44.2, "PBEsol": 48.3, "LDA": 43.5}, "polarisation_gained_in_each_field_uC_per_cm2": {"r²SCAN+rVV10": [3.85, 3.8], "PBEsol": [4.31, 4.06], "LDA": [3.78, 3.74]}, "energy_stored_in_each_field_J_per_cm3": {"r²SCAN+rVV10": [1.92, 1.89], "PBEsol": [2.18, 2.01], "LDA": [1.89, 1.87]}}, "soft_mode_along_a_b_c_per_cm": {"r²SCAN+rVV10": [121, 47, 138], "PBEsol": [117, 44, 130], "LDA": [123, 39, 138]}, "its_share_of_the_ions'_permittivity": {"r²SCAN+rVV10": [0.11, 0.32, 0.16], "PBEsol": [0.1, 0.39, 0.17], "LDA": [0.34, 0.46, 0.11]}, "the_cell's_lowest_and_highest_optical_vibration_per_cm": {"PBEsol": [44, 798]}, "gap_eV": {"r²SCAN+rVV10": 2.62, "PBEsol": 2.35, "LDA": 2.18, "HSE06": 3.76, "dielectric-dependent hybrid": 3.88}, "dielectric-dependent_hybrid's_share_of_exact_exchange": 0.18, "space_group": {"r²SCAN+rVV10": "P1, with a polar distortion", "PBEsol": "P1, with a polar distortion", "LDA": "P1, with a polar distortion"}, "a_b_c_A": {"r²SCAN+rVV10": [3.981, 3.981, 3.791], "PBEsol": [3.976, 3.976, 3.785], "LDA": [3.94, 3.94, 3.751]}, "angles_deg": {"r²SCAN+rVV10": [90.0, 90.0, 90.0], "PBEsol": [90.1, 90.0, 90.0], "LDA": [90.0, 90.0, 90.0]}, "volume_per_formula_unit_A3": {"r²SCAN+rVV10": 60.08, "PBEsol": 59.82, "LDA": 58.24}, "mean_polar_shift_of_Ti_along_a_b_c_A": {"r²SCAN+rVV10": [0.073, -0.091, -0.004], "PBEsol": [0.083, -0.101, -0.004], "LDA": [0.063, -0.073, -0.005]}, "polarisation_of_the_ions'_shifts_by_formal_charges_uC_per_cm2": {"r²SCAN+rVV10": 16.4, "PBEsol": 18.8, "LDA": 14.0}, "mean_angle_at_the_anions_that_join_octahedra_deg": {"r²SCAN+rVV10": 168.8, "PBEsol": 167.0, "LDA": 167.4}, "as_a_film": {"normal_along_a_b_c": [0.0, 0.0, 1.0], "mean_stress_in_the_plane_GPa": {"r²SCAN+rVV10": 8.3, "PBEsol": 7.7, "LDA": 9.0}, "energy_over_the_stress-free_cell_meV_per_formula_unit": {"r²SCAN+rVV10": 108.9, "PBEsol": 99.3, "LDA": 112.0}}, "what_explains_them_in_r²SCAN+rVV10": {"by_element": {"Sr": {"mean_bond_A": 2.748, "shortest_bond_A": 2.595, "coordination": 11.2, "largest_shift_A": 0.1, "mean_PBEsol_born_charge_along_a_b_c_e": [2.6, 2.61, 2.56]}, "La": {"mean_bond_A": 2.674, "shortest_bond_A": 2.518, "coordination": 10.4, "largest_shift_A": 0.16, "mean_PBEsol_born_charge_along_a_b_c_e": [4.28, 4.29, 4.08]}, "Ti": {"mean_bond_A": 1.951, "shortest_bond_A": 1.874, "coordination": 5.6, "largest_shift_A": 0.14, "mean_PBEsol_born_charge_along_a_b_c_e": [5.9, 5.84, 6.58]}, "Al": {"mean_bond_A": 1.945, "shortest_bond_A": 1.885, "coordination": 5.8, "largest_shift_A": 0.06, "mean_PBEsol_born_charge_along_a_b_c_e": [3.94, 3.9, 3.97]}, "O": {"largest_shift_A": 0.24, "mean_PBEsol_born_charge_along_a_b_c_e": [-2.81, -2.79, -2.96]}}, "framework's_bonds": {"ideal": 24, "lost": 0, "new": 0}, "valence_edge": {"over_the_mean_potential_at_the_oxygen_cores_eV": 122.11, "elements'_shares": {"O": 0.96}}, "conduction_edge": {"over_the_mean_potential_at_the_oxygen_cores_eV": 124.73, "elements'_shares": {"Ti": 0.88, "O": 0.09}}}, "changes": {"from": "perovskite SrTiO₃ with 1 La for Sr and 1 Al for Ti in 4 formula units, in the lowest arrangement found, as a (001) film at 0% biaxial strain", "1000 over the static permittivity normal to the film": {"r²SCAN+rVV10": 6.0, "PBEsol": 5.7, "LDA": 4.4, "methods_agree_on_the_sign": "yes"}, "1000 over the mean static permittivity": {"r²SCAN+rVV10": 7.4, "PBEsol": 5.7, "LDA": 1.7, "methods_agree_on_the_sign": "yes"}, "the permittivity between fields of ±1 MV/cm normal to the film": {"r²SCAN+rVV10": -15.8, "PBEsol": -17.1, "LDA": -10.3, "methods_agree_on_the_sign": "yes"}, "the gap, in eV": {"r²SCAN+rVV10": 0.26, "PBEsol": 0.31, "LDA": 0.16, "HSE06": 0.27, "dielectric-dependent hybrid": 0.32, "methods_agree_on_the_sign": "yes"}}, "r²SCAN+rVV10_structure": {"cell_A": [[3.981, 3.981, 0.0], [3.981, -3.981, 0.0], [-0.002, 0.004, -7.582]], "fractional_positions": {"Sr": "0.9992 0.0064 0.4946; 0.0003 0.0037 0.0086; 0.5035 0.5096 0.0049", "La": "0.4953 0.5178 0.4895", "Ti": "0.0003 0.5151 0.7529; 0.4978 0.0181 0.7505; 0.4970 0.0079 0.2483", "Al": "0.9997 0.5041 0.2502", "O": "0.0438 0.4952 0.4970; 0.9687 0.4903 0.0029; 0.2468 0.2360 0.7639; 0.4649 0.9805 0.5009; 0.2543 0.2500 0.2387; 0.5397 0.9948 0.9989; 0.2556 0.7356 0.7662; 0.2510 0.7448 0.2353; 0.7354 0.2536 0.7234; 0.7534 0.7443 0.7285; 0.7450 0.2523 0.2737; 0.7485 0.7400 0.2712"}}, "notes_on_the_results": {"doubts": ["The dopants have one of several orientations to the film, the same at every strain. In the stress-free cell, PBEsol's permittivity is 68.8 normal to this plane, and 68.8 to 189 over the planes that are equivalent without dopants or distortions.", "In r²SCAN+rVV10, PBEsol and the LDA the cell is polar, so its permittivity may be a frozen ferroelectric's, and far from that at room temperature."]}, "run_times": ["a search with the learned potential PET-MAD, 2 runs (20 atoms): 79 to 240 s each on 16 vCPUs (Intel Xeon).", "PBEsol relaxation in VASP, 6 runs (20 atoms): 177 to 307 s each on 16 vCPUs (AMD EPYC).", "PBEsol forces on displaced atoms in VASP, 14 runs (20 atoms): 586 to 1,162 s each on 16 vCPUs (AMD EPYC, Intel Xeon).", "r²SCAN+rVV10 relaxation in VASP, 3 runs (20 atoms): 627 to 1,617 s each on 16 vCPUs (AMD EPYC, Intel Xeon).", "PBEsol permittivity and Born charges by perturbation theory in VASP, 3 runs (20 atoms): 465 to 900 s each on 16 vCPUs (AMD EPYC, Intel Xeon).", "r²SCAN+rVV10 forces on displaced atoms in VASP, 9 runs (20 atoms): 475 to 822 s each on 16 vCPUs (AMD EPYC, Intel Xeon).", "r²SCAN+rVV10 relaxation under constant forces in VASP, 2 runs (20 atoms): 604 to 851 s each on 16 vCPUs (AMD EPYC, Intel Xeon).", "r²SCAN+rVV10 levels on a fine mesh in VASP (20 atoms): 264 s on 16 vCPUs (Intel Xeon).", "PBEsol relaxation under constant forces in VASP, 2 runs (20 atoms): 222 to 237 s each on 16 vCPUs (AMD EPYC).", "PBEsol levels on a fine mesh in VASP, 3 runs (20 atoms): 118 to 192 s each on 16 vCPUs (AMD EPYC, Intel Xeon).", "LDA relaxation in VASP, 2 runs (20 atoms): 315 to 340 s each on 16 vCPUs (AMD EPYC, Intel Xeon).", "LDA forces on displaced atoms in VASP, 5 runs (20 atoms): 126 to 952 s each on 16 vCPUs (AMD EPYC, Intel Xeon).", "LDA permittivity and Born charges by perturbation theory in VASP (20 atoms): 531 s on 16 vCPUs (AMD EPYC).", "LDA relaxation under constant forces in VASP, 2 runs (20 atoms): 144 to 223 s each on 16 vCPUs (AMD EPYC, Intel Xeon).", "LDA levels on a fine mesh in VASP (20 atoms): 205 s on 16 vCPUs (AMD EPYC).", "HSE06 single point in VASP, 2 runs (20 atoms): 334 to 337 s each on 32 vCPUs (AMD EPYC, Intel Xeon).", "dielectric-dependent hybrid single point in VASP (20 atoms): 310 s on 32 vCPUs (AMD EPYC)."]}